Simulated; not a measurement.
{"formula": "SnCl4·2H2O", "space_group": "Pbcn", "property": "spin–orbit splittings at the band edges", "method": {"name": "r²SCAN with spin–orbit coupling", "program": "dft", "known_error": "In our tests on 11 semiconductors with no atom heavier than tellurium, r²SCAN's split-off energies were typically 5% under the measured ones (in Carrier and Wei, arXiv:cond-mat/0403409), while its gaps are usually too narrow, and its spin splittings have had only one test against measurement (Sakano et al., arXiv:1205.3005)."}, "notes": ["The bands, and so the gap, were made self-consistent with spin–orbit coupling, with no atom moved.", "The crystal has an inversion, which with time reversal keeps every level twofold, so no band's spins are split.", "The remaining notes are on the crystal's structure and ground state.", "In a crystal of molecules, the gap in r²SCAN+rVV10 was typically 35 to 45% narrower than by G₀W₀ in our tests."], "structure": {"cell": {"a": 9.171, "b": 7.114, "c": 11.02}, "sites": [["Sn", "4c", 0, 0.06, 0.25], ["O", "8d", 0.0743, 0.1697, 0.6364], ["H", "8d", 0.0218, 0.2007, 0.5615], ["H", "8d", 0.1793, 0.1847, 0.6228], ["Cl", "8d", 0.0857, 0.2916, 0.1026], ["Cl", "8d", 0.2253, 0.0276, 0.3496]], "relaxed_in": "r²SCAN+rVV10", "starting_structure": "a calculated one from the Materials Project"}, "values": {"r²SCAN_gap_without_the_coupling_eV": 3.41, "r²SCAN_gap_with_the_coupling_eV": 3.41, "valence_top_at": "Γ", "conduction_bottom_at": "Γ", "valence_spin_splitting_meV": 0, "valence_spin_splitting_coefficient_α_eV_Å": 0, "conduction_spin_splitting_meV": 0, "conduction_spin_splitting_coefficient_α_eV_Å": 0}, "ground_state": {"method": "r²SCAN+rVV10", "program": "dft", "energy_above_hull_meV_per_atom": 0, "magnetic_order": "none"}, "notes_on_the_results": {"notes": ["Without the coupling, neither edge is a threefold level that lies clear of the other bands, so no split-off energy is given."]}, "run_times": {"this_property": ["r²SCAN single point (44 atoms, 18 k-points): 18 s on 4 vCPUs (Intel Xeon).", "r²SCAN single point (44 atoms, 60 k-points): 14 s on 16 vCPUs (Intel Xeon).", "r²SCAN single point with band energies, 2 runs (44 atoms, 18 k-points): 19 s (bands at 4 k-points) and 38 s (bands at 40 k-points) on 16 vCPUs (AMD EPYC).", "r²SCAN+SOC single point with band energies (44 atoms, 18 k-points, with a search for the band edges): 41 min on 16 vCPUs (AMD EPYC).", "Together these used 11 vCPU-hours."]}}